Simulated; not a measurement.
{"formula": "KLiSiAs2", "space_group": "C2/m", "property": "Bader charges", "method": {"name": "r²SCAN, with Bader's analysis of the density", "program": "our DFT code", "known_error": "In our tests on over 100 crystals, our DFT code's and VASP's mean charges of an element differed by 0.01 e in the median, and by about 0.3 e at most, in perchlorates, where our DFT code's match a calculation with all the electrons."}, "notes": ["Sites are numbered by element in the order of the structure's list, and are given only where an element's atoms differ by 0.05 e or more.", "A Bader charge is not an oxidation state: in a salt it's usually smaller, and in an alloy it also counts how the atoms share the space.", "Our own script averages the atoms' charges, and gives any maximum of the density on a bond between two like atoms of a non-metal or metalloid to those atoms."], "caution": "The crystal's structure or ground state is in some doubt; see the notes after the results.", "structure": {"cell": {"a": 13.352, "b": 3.912, "c": 10.343, "beta": 120.34}, "sites": [["K", "4i", 0.1776, 0, 0.137], ["Li", "4i", 0.3469, 0, 0.575], ["Si", "4i", 0.0259, 0, 0.6659], ["As", "4i", 0.1509, 0, 0.5688], ["As", "4i", 0.4556, 0, 0.1816]], "relaxed_in": "r²SCAN", "starting_structure": "a calculated one from the Alexandria database"}, "values": {"mean_charges_e": {"K": 0.8, "Li": 0.86, "Si": 1.05, "As": -1.35}, "charges_of_unlike_sites_e": {"As1": -1.51, "As2": -1.2}, "mean_basin_volumes_Å3": {"K": 22.7, "Li": 3.5, "Si": 15.2, "As": 37.6}}, "ground_state": {"method": "r²SCAN", "program": "our DFT code", "energy_above_hull_meV_per_atom": 24, "magnetic_order": "none"}, "notes_on_the_results": {"notes": ["The remaining notes are on the crystal's structure and ground state.", "In r²SCAN, a gap as narrow as this crystal's is often half the real one, or less."]}, "run_times": {"this_property": ["Our DFT code, r²SCAN single point with Bader charges (10 atoms, 180 k-points): 32 s on 4 vCPUs (Intel Xeon)."]}}